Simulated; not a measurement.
{"formula": "RbCu2VS4", "space_group": "Ama2", "property": "point defect", "of": {"defect": "N on S's site", "site": ["S", "4b", 0.25, 0.2991, 0.5096]}, "method": {"name": "HSE06 supercell at one k-point, with the atoms held where r²SCAN left them after a search in PBEsol, and corrected for its size", "program": "VASP 6.6.1, with our DFT code for the band gap and the permittivities, and pydefect 0.10.1 for the correction"}, "notes": ["Only the nearest neighbours are listed, so longer bonds may be left out.", "The remaining notes are on the crystal's structure and ground state.", "r²SCAN puts Cu's and Ag's filled d levels too high, so such a compound's gap is typically 0.6 to 1.1 eV too narrow, and can close."], "caution": "Some of these results are doubtful; see the notes after them.", "values": {"host_band_gap_eV": 2.15, "stable_charges": [0, -1], "transition_levels": [{"charges": "0/-1", "above_valence_band_eV": 0.49, "below_conduction_band_eV": 1.66}]}, "structure": {"cell": {"a": 7.404, "b": 18.397, "c": 5.391}, "sites": [["Rb", "4b", 0.25, 0.1826, 0], ["Cu", "4a", 0, 0, 0.2629], ["Cu", "4b", 0.25, 0.396, 0.2464], ["V", "4b", 0.25, 0.3934, 0.7468], ["S", "4b", 0.25, 0.2991, 0.5096], ["S", "4b", 0.25, 0.4927, 0.5137], ["S", "8c", 0.0095, 0.3942, 0.9814]], "relaxed_in": "r²SCAN", "starting_structure": "a measured one from the Crystallography Open Database"}, "ground_state": {"method": "r²SCAN", "program": "our DFT code", "energy_above_hull_meV_per_atom": 0, "magnetic_order": "none"}, "notes_on_the_results": {"notes": ["Charges from +1 to −1 were calculated, in a supercell of 64 atoms whose images lie 12.1 Å apart. There, at one mean-value k-point, away from Γ, VASP relaxed eleven defect structures with PBEsol, and then, with r²SCAN, the best at each charge that the defect held. A relaxation stops, often at its first step in the second functional, once it is predicted to gain under 4 meV more in the first or 8 meV in the second, and that gain is counted. One that runs out of steps may have up to 50 meV left. The size correction (after Kumagai and Oba) uses a static permittivity of 7.5 to 8.7 by axis. Of three sites it is on the one that is lowest at a charge of −1, by 0.05 and 0.10 eV in PBEsol. Its other charges were started only there, and on another site its levels may differ.", "VASP then ran HSE06 on three of the defect's structures and on the perfect cell, with the atoms held. Those are the states that were stable in r²SCAN or might become so, and the hybrid hasn't tested any other charge. The valence-band top is the perfect cell's highest level, moved by r²SCAN's step from its k-point to the true top, and the gap of 2.1 eV is HSE06's by our DFT code.", "As the Fermi level rises through the gap, the defect's charge goes from 0 to −1. (0/−1) lies 0.49 eV above the valence-band top and 1.66 eV below the conduction-band bottom. No positive state was found to be stable in the gap.", "Counting from the valence-band top, the study from r²SCAN's energies, in the same gap, has (0/−1) at 0.79 eV.", "At a charge of −1, it has 1 V at 1.67 Å and 1 Cu at 2.00 Å, where S had 1 V at 2.15 Å and 1 Cu at 2.28 Å, and lies 0.4 Å off the site. At a charge of 0, with one unpaired electron and 58% of the atoms' spin on two Cu, one S, one N and one V, it has 1 V at 1.68 Å and 1 Cu at 1.98 Å, where S had 1 V at 2.15 Å and 1 Cu at 2.28 Å, and lies 0.4 Å off the site.", "At a charge of −1, HSE06 leaves a force of 1.3 eV/Å, net of any in the perfect cell, on an atom, so that state might gain up to some tenths of an eV by relaxing."], "on_the_method": {"known_error": "Only two deep acceptors' levels were checked, which were 0.06 and 0.13 eV deeper than measured."}}, "run_times": {"this_property": ["Our DFT code, r²SCAN single point (16 atoms, 36 k-points): 36 s on 4 vCPUs (Intel Xeon Platinum 8259CL).", "Our DFT code, HSE06 single point with band energies (16 atoms, 48 k-points, bands at 1 k-point): 4.1 min on 16 vCPUs (AMD EPYC).", "Our DFT code, r²SCAN single point with band energies (16 atoms, 48 k-points, bands at 4 k-points): 18 s on 4 vCPUs (AMD EPYC).", "Our DFT code, r²SCAN DFPT Γ-point phonons, permittivity and Born charges with their ground state (16 atoms, 72 k-points, further k-points of its own for the field's response): 4.0 min on 4 vCPUs (AMD EPYC 9R45).", "pydefect, finite-size charge corrections, 17 runs: 2 to 3 s each on 4 vCPUs, summing to 37 s.", "Its runs, timed or not, include those on the perfect crystal, and the semilocal search for the defect's structures."]}}